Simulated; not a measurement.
{"property": "how strain changes a hop's barrier", "host": "fcc Cu", "formula": "Cu", "defect": "Mo on a site of Cu paired with a vacancy of Cu", "symbol": "Mo_Cu–v_Cu", "method": "Plane-wave PAW DFT, in a supercell of 108 sites with 4×4×4 k-points, Methfessel–Paxton smearing of 0.2 eV and the defect's own symmetry, at 0 K and without vibrations, dispersion or spin–orbit coupling. The starts are the lowest form and the highest saddle of the lowest path for long-range travel that a search with elastic bands had found in r²SCAN, without strain and with an older build. That path keeps the vacancy within 3.6 Å of the guest. PBEsol relaxed the atoms to 0.005 eV/Å without strain, and to 0.01 at each strain of the series. The saddle, to twice those forces, came from a minimum-mode search on 2×2×2 k-points that tested its curvature and order once but not its ends, and was mostly followed by relaxations across that mode and our own Newton steps along it. r²SCAN and RPBE each moved the atoms again, without strain. Each method has its own lattice and elastic constants, and its cutoff's middle is 390 eV in PBEsol, 450 eV in r²SCAN and 390 eV in RPBE. Each relaxed cell was searched for lower electronic states of that symmetry. A strained one starts from the unstrained structure and magnetic order, so another form may come lower under strain. Dipoles come from the stress less the perfect supercell's, averaged over the defect's own symmetry.", "known_error": "This kind missed its check against measurements. The main methods missed five measured migration volumes, all small and four of them in metals, by 93% of their mean size on average, and one in its sign. PBEsol came within 15% on average of ten activation volumes of diffusion in Cu, Ag, Au and Al, but those are mostly the vacancy's formation. Five interstitials' anisotropies at rest in bcc metals came within 4% on average, though four were measured only as one range. No compound or saddle's anisotropy was checked. The k-mesh suits the barrier and the migration volume, in which its error mostly cancels, but is coarse for each state's own relaxation volume and dipole. ", "definitions": "Strain and stress are positive in tension. The conventional cell's a lies along x and its b in the plane of x and y, and tensors are listed as xx, yy, zz, yz, xz and xy. The elastic dipole is minus the formation energy's slope in the strain, with the atoms' chemical potentials fixed. The relaxation volume is that energy's slope in the pressure, where 1 Å³ is 6.24 meV/GPa. It's the crystal's change of volume at a fixed number of sites. An atom's listed neighbours are only its nearest, and may leave out bonds that are over about a tenth longer. So these volumes and the series leave out the new site that a vacancy's atom may take elsewhere, which its formation volume and enthalpy would include. The barrier is the saddle's energy over the lowest form's, which needn't lie beside it, and leaves out the defect's formation. The migration dipole is the saddle's less the mean over the lowest form's orientations, and a positive migration volume means that pressure raises the barrier. Under biaxial strain the crystal is a film on the named plane with a free face, and under uniaxial stress a bar along the named direction with free sides, both by linear elasticity. Slopes are for the printed orientation under each equivalent plane or direction. The series takes at each sign the one that lowers the energy most, as if the defect could turn, and does so for the form and the saddle separately, so it gives the easiest copy of this hop, which needn't be enough for long-range travel. The barrier's slopes hold only while a strain splits the lowest form's orientations by less than kT.", "notes": ["Another saddle on the path lay within 0.15 eV of this one, and could become the highest under strain.", "Another form lay within 0.15 eV of the lowest, and could fall below it under strain."], "host_crystal": {"space_group": "Fm-3m", "a_b_c_Å": {"PBEsol": [3.563, 3.563, 3.563], "r²SCAN": [3.576, 3.576, 3.576], "RPBE": [3.673, 3.673, 3.673]}, "volume_per_atom_Å3": {"PBEsol": 11.31, "r²SCAN": 11.43, "RPBE": 12.39}, "bulk_modulus_GPa": {"PBEsol": 168, "r²SCAN": 163, "RPBE": 124}, "elastic_constants_in_PBEsol_GPa": {"C11": 210, "C12": 148, "C44": 93}}, "lowest_form": {"structure_in_PBEsol": {"point_group_within_0.04_Å": "4mm", "in_words": "One Mo has 12 Cu at 2.55 to 2.56 Å, and lies on a site of Cu, which in the perfect crystal has 12 neighbours at a mean 2.52 Å. A site of Cu, which in the perfect crystal has 12 neighbours at a mean 2.52 Å, is empty, with 12 Cu at 2.48 to 2.50 Å from its middle.", "nearest_atoms_Å": ["Mo 1.78 0.00 0.00", "Cu -0.05 1.78 0.00", "Cu -0.05 0.00 1.78", "Cu -0.05 -1.78 0.00", "Cu -0.05 0.00 -1.78", "Cu -3.54 1.76 0.00", "Cu -3.54 0.00 1.76", "Cu -3.54 -1.76 0.00", "Cu -3.54 0.00 -1.76", "Cu -1.79 1.77 1.77", "Cu -1.79 -1.77 1.77", "Cu -1.79 1.77 -1.77", "Cu -1.79 -1.77 -1.77", "Cu 3.59 1.81 0.00", "Cu 3.59 0.00 1.81", "Cu 1.78 1.81 1.81", "Cu 3.59 -1.81 0.00", "Cu 3.59 0.00 -1.81", "Cu 1.78 -1.81 1.81", "Cu 1.78 1.81 -1.81"]}, "Bader_charges_and_volumes_in_PBEsol": "Mo +0.52 e and 14.0 Å³", "elastic_dipole_eV": {"PBEsol": [1.6, 1.0, 1.0, 0.0, 0.0, 0.0], "r²SCAN": [2.0, 1.3, 1.3, 0.0, 0.0, 0.0], "RPBE": [1.0, 0.5, 0.5, 0.0, 0.0, 0.0]}, "relaxation_volume_Å3": {"PBEsol": 1.2, "r²SCAN": 1.5, "RPBE": 0.9}}, "saddle": {"structure_in_PBEsol": {"point_group_within_0.04_Å": "mmm", "in_words": "One Mo lies between the sites, with 4 Cu at 2.41 Å. A site of Cu, which in the perfect crystal has 12 neighbours at a mean 2.52 Å, is empty, with 7 Cu at 2.44 to 2.46 Å and 4 Cu at 2.72 Å from its middle. A second has the same distances.", "nearest_atoms_Å": ["Mo 0.00 0.00 0.00", "Cu 0.95 -0.95 2.00", "Cu -0.95 0.95 2.00", "Cu 0.95 -0.95 -2.00", "Cu -0.95 0.95 -2.00", "Cu -2.59 0.86 0.00", "Cu -0.86 2.59 0.00", "Cu 2.59 -0.86 0.00", "Cu 0.86 -2.59 0.00", "Cu 2.62 2.62 0.00", "Cu -2.62 -2.62 0.00", "Cu -2.61 -0.86 1.76", "Cu 0.86 2.61 1.76", "Cu 2.61 0.86 1.76", "Cu -0.86 -2.61 1.76", "Cu -2.61 -0.86 -1.76", "Cu 0.86 2.61 -1.76", "Cu 2.61 0.86 -1.76", "Cu -0.86 -2.61 -1.76"]}, "change_in_the_cell's_moment_μB": {"PBEsol": 0.0, "r²SCAN": 2.4, "RPBE": 2.0}, "guest's_moment_μB": {"PBEsol": 0.0, "r²SCAN": 1.8, "RPBE": 1.5}, "Bader_charges_and_volumes_in_PBEsol": "Mo +0.60 e and 16.3 Å³"}, "hop": {"largest_moves_between_its_ends": "Mo by (1.6, 1.6, 0.0) Å", "barrier_eV": {"PBEsol": 0.93, "r²SCAN": 0.82, "RPBE": 0.89}, "migration_dipole_eV": {"PBEsol": [-3.6, -3.6, 4.6, 0.0, 0.0, -3.1], "r²SCAN": [-1.9, -1.9, 5.0, 0.0, 0.0, -3.5], "RPBE": [-2.3, -2.3, 4.5, 0.0, 0.0, -2.8]}, "migration_volume_Å3": {"PBEsol": -0.8, "r²SCAN": 0.4, "RPBE": 0.0}, "slopes_of_the_barrier": {"meV_per_%_of_biaxial_strain": {"(1 1 1), (1 1 -1)": {"PBEsol": -25, "r²SCAN": -45, "RPBE": -32}, "(1 -1 -1), (1 -1 1)": {"PBEsol": 47, "r²SCAN": 35, "RPBE": 32}}, "meV_per_%_of_strain_under_uniaxial_stress": {"[1 0 0], [0 1 0]": {"PBEsol": 40, "r²SCAN": 32, "RPBE": 32}, "[0 0 1]": {"PBEsol": -76, "r²SCAN": -66, "RPBE": -64}}}, "classical_rates_with_an_assumed_prefactor_of_1e13_per_s": {"at_400_°C": {"log10_of_hops_per_s": {"PBEsol": 6.0, "r²SCAN": 6.9, "RPBE": 6.4}, "factor_at_1_GPa_of_pressure": {"PBEsol": 1.1, "r²SCAN": 0.96, "RPBE": 1.0}, "range_of_the_methods_in_decades": 0.9}}}, "agreement_of_the_methods": "Each of the defect's volumes and slopes has 3 methods. Of the 7 that aren't close to zero, they differ on the sign of 1 (the migration volume), and their range is a median 39% of the largest size. With PBEsol on 6×6×6 k-points, the migration volume is -0.9 Å³ against -0.8, which differs by 0% of the host's volume per atom. Its dipole's components change by up to 0.5 eV and its principal values by 0.5, of at most 6.7. The barrier there is 0.91 eV against 0.93, a change of 3%.", "series_in_PBEsol": {"hydrostatic_pressure": {"volume_change_%": [-1.5, 0.0, 1.5], "pressure_GPa": [2.62, 0.0, -2.42], "lowest_form": {"mean_distance_from_Mo_to_its_12_nearest_Cu_Å": [2.545, 2.557, 2.568], "mean_distance_from_an_empty_site_of_Cu_to_its_neighbours_Å": [2.476, 2.492, 2.508]}, "saddle": {"mean_distance_from_Mo_to_its_4_nearest_Cu_Å": [2.4, 2.411, 2.423], "mean_distance_from_an_empty_site_of_Cu_to_its_neighbours_less_any_that_has_left_its_site_Å": [2.537, 2.55, 2.562]}, "barrier_eV": [0.917, 0.93, 0.943]}, "biaxial_strain_on_(1 1 1)_unless_another_is_named": {"strain_%": [-2.0, -1.0, 0.0, 1.0, 2.0], "stress_GPa": [-7.39, -3.45, 0.0, 3.0, 5.59], "volume_change_per_unit_strain": 1.28, "lowest_form": {"mean_distance_from_Mo_to_its_12_nearest_Cu_Å": [2.538, 2.547, 2.557, 2.566, 2.576], "mean_distance_from_an_empty_site_of_Cu_to_its_neighbours_Å": [2.465, 2.479, 2.492, 2.505, 2.519]}, "saddle": {"plane": ["(1 -1 -1)", "(1 -1 -1)", null, "(1 1 1)", "(1 1 1)"], "mean_distance_from_Mo_to_its_4_nearest_Cu_Å": [2.4, 2.406, 2.411, 2.424, 2.438], "mean_distance_from_an_empty_site_of_Cu_to_its_neighbours_less_any_that_has_left_its_site_Å": [2.53, 2.54, 2.55, 2.562, 2.575]}, "barrier_eV": [0.824, 0.88, 0.93, 0.899, 0.862]}, "uniaxial_stress_along_[1 0 0]_unless_another_is_named": {"strain_%": [-1.0, 0.0, 1.0], "stress_GPa": [-0.84, 0.0, 0.92], "volume_change_per_unit_strain": 0.17, "lowest_form": {"direction": ["[0 1 0]", null, "[1 0 0]"], "mean_distance_from_Mo_to_its_12_nearest_Cu_Å": [2.556, 2.557, 2.558], "mean_distance_from_an_empty_site_of_Cu_to_its_neighbours_Å": [2.49, 2.492, 2.493]}, "saddle": {"direction": ["[1 0 0]", null, "[0 0 1]"], "mean_distance_from_Mo_to_its_4_nearest_Cu_Å": [2.412, 2.411, 2.417], "mean_distance_from_an_empty_site_of_Cu_to_its_neighbours_less_any_that_has_left_its_site_Å": [2.548, 2.55, 2.551]}, "barrier_eV": [0.889, 0.93, 0.858]}}, "run_times": ["PBEsol relaxation and search for lower states of the perfect supercell, in the DFT code, 2 runs (108 atoms): 77 to 97 s each on 16 vCPUs (AMD EPYC).", "PBEsol relaxation and search for lower states, in the DFT code, 2 runs (107 atoms): 801 to 830 s each on 16 vCPUs (AMD EPYC).", "PBEsol relaxations and searches for lower states under strain of the perfect supercell, in the DFT code, 6 runs (108 atoms): 120 to 403 s each on 16 vCPUs (AMD EPYC).", "PBEsol relaxations and searches for lower states under strain, in the DFT code, 2 runs (107 atoms): 1,507 to 1,830 s each on 16 vCPUs (AMD EPYC).", "PBEsol relaxations and searches for lower states under strain, in the DFT code, in which at least one calculation stopped for want of memory (107 atoms): 1,132 s on 16 vCPUs (AMD EPYC).", "PBEsol relaxations and searches for lower states under strain, in the DFT code (107 atoms): 3,196 s on 32 vCPUs (AMD EPYC).", "PBEsol saddle search, in the DFT code (107 atoms): 699 s on 16 vCPUs (AMD EPYC).", "PBEsol saddle search and search for lower states, in the DFT code, 2 runs (107 atoms): 703 to 1,281 s each on 16 vCPUs (AMD EPYC).", "PBEsol saddle searches and searches for lower states under strain, in the DFT code, 3 runs (107 atoms): 1,597 to 3,815 s each on 16 vCPUs (AMD EPYC).", "r²SCAN relaxation and search for lower states of the perfect supercell, in the DFT code (108 atoms): 148 s on 16 vCPUs (AMD EPYC).", "r²SCAN relaxation and search for lower states, in the DFT code (107 atoms): 1,000 s on 16 vCPUs (AMD EPYC).", "r²SCAN saddle search and search for lower states, in the DFT code (107 atoms): 1,620 s on 16 vCPUs (AMD EPYC).", "RPBE relaxation and search for lower states of the perfect supercell, in the DFT code (108 atoms): 75 s on 16 vCPUs (AMD EPYC).", "RPBE relaxation and search for lower states, in the DFT code (107 atoms): 768 s on 16 vCPUs (AMD EPYC).", "RPBE saddle search and search for lower states, in the DFT code (107 atoms): 1,414 s on 16 vCPUs (AMD EPYC)."]}